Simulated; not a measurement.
{"molecule": "WHCl4", "what": "The cross section and rate for the ionisation of tetrachlorohydridotungsten by electrons, with its polarisability, in the gas", "formula": "HCl4W", "about": "Each species is calculated as one molecule in vacuum, in its lowest form found. Molecules are chosen to fill series, and some have never been made.", "series": ["The ions of MHCl4, in the gas", "The ions of WCl4X, in the gas", "The ions of WHₙCl4, in the gas", "The ions of WH₅₋ₙClₙ, in the gas", "The ions of WHClₙ, in the gas"], "method": {"structure": "The lowest form found of the neutral, a doublet, from starts that the learned potential OrbMol-v2 proposed. It was relaxed in ωB97X-D3(BJ), in PySCF.", "cross_section": "The binary-encounter-Bethe (BEB) model of Kim and Rudd (Phys. Rev. A 50, 3954), a formula with no fitted constant, on the binding and kinetic energies of Hartree–Fock orbitals from PySCF 2.15.1. Those are in def2-TZVP. The level with the largest share (91%) of the orbital that ωB97X-D3(BJ)'s ion lacks is moved to ωB97M-V's vertical ionisation energy, as is any that lies above that, and the others keep Hartree–Fock's energies, which are often too deep. The rates depend strongly on those levels, so they're rougher than the peak. It's the total over all the ions that a collision gives, but leaves out excitation followed by autoionisation. Orbitals of like energies are listed together. Atoms beyond Ne have that basis uncontracted, and SBKJC core potentials, after Huo and Kim (Chem. Phys. Lett. 319, 576). Ionisation from those cores is left out.", "on_G₀W₀'s_levels": "The same sum, on ωB97X-D3(BJ)'s orbitals in that basis, with their binding energies from PySCF's G₀W₀ (density-fitted, by analytic continuation), and with no level moved. Each estimates a band of the photoelectron spectrum, without spin–orbit coupling, though beyond about 20 eV a real band often breaks up into satellites. Levels that DFT puts deeper than 40 eV only keep DFT's energies, and are marked so. A level's make-up is Löwdin's, in the free atoms' orbitals. Each spin has levels of its own, which only roughly stand for the ion's multiplets.", "dipole_and_polarisability": "ωB97M-V without its VV10 term, in PySCF, with all electrons in x2c-TZVPPall and diffuse functions. The polarisability is the electronic part alone, from the dipole in small static fields."}, "checks_against_measurements": ["On 1 measured peak cross section of a transition metal's compound, BEB on Hartree–Fock's levels is off by 0.30 Å² (2.0%), but that is too few to judge. BEB on G₀W₀'s levels is off by 9.7%.", "The rates, and the cross sections away from the peak, aren't checked.", "On 23 measured first photoelectron bands of transition metals' compounds (mostly closed shells), G₀W₀ is off by a mean of 0.25 eV (2.6%) and at most 0.7 eV, which passes the limit of 5% that was set beforehand. Their deeper levels aren't checked.", "On 16 measured polarisabilities (of hydrides, halides, three metallocenes and OsO4), ωB97M-V is off by a mean of 0.31 Å³ (3.6%), which passes the limit of 6% that was set beforehand, as do its trends. It had no case like this one, so this counts as unchecked."], "vertical_ionisation_energy_eV": {"ωB97M-V": 8.55, "PBE0-D3(BJ)": 8.34, "r²SCAN-D4": 8.11, "B2GP-PLYP-D3(BJ)": 8.16, "CCSD(T)": 8.31}, "Hartree–Fock_orbitals_[binding_eV,kinetic_eV,electrons]": [[10.7, 42.7, 1, "moved to the ionisation energy"], [11.9, 26.8, 2], [12.2, 25.3, 1], [12.8, 24.7, 4], [13.0, 24.4, 1], [13.9, 21.9, 2], [14.1, 26.2, 2], [14.4, 21.9, 3], [15.0, 22.4, 2], [15.4, 27.6, 2], [15.9, 26.6, 3], [16.1, 27.5, 1], [16.5, 22.9, 2], [16.7, 30.0, 1], [29.6, 16.0, 4], [30.2, 15.4, 2], [31.0, 15.6, 2], [56.6, 50.1, 3], [58.6, 49.8, 3], [98.0, 36.8, 2]], "BEB_cross_section_Å²": {"10 eV": 0.117, "12 eV": 0.289, "15 eV": 1.56, "20 eV": 5.58, "30 eV": 11.0, "50 eV": 15.4, "70 eV": 16.3, "100 eV": 15.8, "200 eV": 12.4, "500 eV": 7.19, "1000 eV": 4.34}, "its_peak": {"eV": 73, "Å²": 16.3}, "BEB_rate_coefficient_for_Maxwellian_electrons_m³_per_s": {"kT = 2 eV": {"value": 2.8e-16, "with_the_methods'_highest_and_lowest_ionisation_energies": [2.8e-16, 3.3e-16]}, "kT = 3 eV": {"value": 2.6e-15, "with_the_methods'_highest_and_lowest_ionisation_energies": [2.6e-15, 2.8e-15]}, "kT = 5 eV": {"value": 1.9e-14, "with_the_methods'_highest_and_lowest_ionisation_energies": [1.9e-14, 2e-14]}, "kT = 10 eV": {"value": 1.1e-13, "with_the_methods'_highest_and_lowest_ionisation_energies": [1.1e-13, 1.1e-13]}}, "on_G₀W₀'s_levels": {"G₀W₀_levels_[binding_eV,kinetic_eV,electrons,make-up]": [[8.4, 44.6, 1, "54% W 5d, 44% Cl 3p"], [11.0, 27.4, 2, "78% Cl 3p"], [11.3, 25.6, 1, "99% Cl 3p"], [11.7, 25.1, 2, "98% Cl 3p"], [12.0, 24.9, 3, "99% Cl 3p"], [12.8, 22.2, 2, "94% Cl 3p"], [13.0, 26.2, 2, "92% Cl 3p"], [13.3, 22.3, 3, "86% Cl 3p"], [13.8, 23.5, 2, "74% Cl 3p, 25% W 5d"], [14.2, 27.2, 4, "62% Cl 3p, 31% W 5d"], [14.3, 26.8, 1, "43% W 5d, 38% Cl 3p"], [14.5, 27.3, 2, "65% Cl 3p, 21% W 5d"], [15.1, 23.8, 2, "69% Cl 3p"], [24.9, 16.2, 4, "92% Cl 3s"], [25.4, 15.4, 2, "87% Cl 3s"], [26.0, 15.7, 2, "87% Cl 3s"], [51.5, 50.0, 5, "98% W 5p", "DFT's"], [52.2, 49.9, 1, "98% W 5p", "DFT's"], [87.5, 37.3, 2, "98% W 5s", "DFT's"]], "BEB_cross_section_Å²": {"10 eV": 0.132, "12 eV": 0.478, "15 eV": 2.73, "20 eV": 7.63, "30 eV": 13.8, "50 eV": 18.4, "70 eV": 19.1, "100 eV": 18.2, "200 eV": 14.1, "500 eV": 8.08, "1000 eV": 4.85}, "its_peak": {"eV": 68, "Å²": 19.1}, "BEB_rate_coefficient_for_Maxwellian_electrons_m³_per_s": {"kT = 2 eV": 4.4e-16, "kT = 3 eV": 3.8e-15, "kT = 5 eV": 2.6e-14, "kT = 10 eV": 1.4e-13}, "agreement": "Its first level, at 8.39 eV, is 1% below ωB97M-V's vertical ionisation energy without its spin–orbit shift. Its peak is 17% above that on Hartree–Fock's levels, and its rate at kT = 3 eV is 48% above theirs."}, "in_ωB97M-V": {"dipole_moment_D": 1.13, "mean_polarisability_Å³": 15.7}, "atoms_in_ωB97X-D3(BJ)_Å": "W 0.000 0.000 0.000; H 1.323 0.844 0.581; Cl -0.870 0.360 -2.040; Cl -0.924 1.904 0.837; Cl -0.956 -1.542 1.269; Cl 1.765 -1.154 -0.854", "run_times": ["ωB97X-D3(BJ) relaxations of a neutral species, with its vibrations, and its single points in four functionals and with spin–orbit coupling, and its ions at that structure, its Hartree–Fock orbitals and its dipole in small fields, in PySCF (6 atoms): 1,245 s on 8 vCPUs (AMD EPYC).", "ωB97X-D3(BJ) single points of a neutral and its cation, with the neutral's Hartree–Fock orbitals and G0W0 levels, in PySCF (6 atoms): 83 s on 4 vCPUs (AMD EPYC)."]}